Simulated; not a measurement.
{"formula": "CaYZnAl", "space_group": "F-43m", "property": "relaxed structure and formation energy", "method": {"name": "r²SCAN", "program": "dft", "known_error": "On alloys and other crystals with few anions or none in our tests, it missed measured formation enthalpies by 0.05 eV per atom and volumes by 1.5% on average. Its competing phases and elements may have used any of our builds. Put on one zero, their energies agreed within 0.13 meV per atom in nine of ten, but about one magnetic run in fifty ended in another state."}, "notes": ["A learned potential took the relaxation's first steps, and DFT finished it. No distortion of lower symmetry was looked for, except any that an order of spins or orbitals brings, so the crystal may be unstable against one.", "The hull is built from a list of measured and predicted phases of these elements, in the same method. Most of those were relaxed by a learned potential and then loosely by DFT, which in a few left the potential's cell as it was.", "In our tests the cohesive energies of 22 transition metals missed by 0.4 eV per atom on average, and a compound carries its elements' errors in proportion.", "The states at the Fermi level are averaged over about 0.1 eV.", "Our list of phases has no other structure of this formula, so none was compared."], "values": {"formation_energy_eV_per_atom": -0.319, "energy_above_hull_meV_per_atom": 71, "cohesive_energy_eV_per_atom": 3.14, "band_gap_eV": 0.0, "states_at_fermi_level_per_eV_per_atom": 0.42, "unenhanced_sommerfeld_coefficient_mJ_per_K2_per_mol_of_atoms": 0.99, "density_g_per_cm3": 3.83, "volume_Å3_per_atom": 24.0, "magnetic_order": "none", "dimensions_of_bonding": 3, "is_polar": false, "nearest_neighbours_Å": {"Ca–Al": 3.15, "Ca–Zn": 3.15, "Y–Zn": 3.15}, "neighbours": {"Ca": "4 Zn at 3.15 Å, 4 Al at 3.15 Å and 6 Y at 3.63 Å", "Y": "4 Zn at 3.15 Å, 4 Al at 3.15 Å and 6 Ca at 3.63 Å", "Zn": "4 Ca at 3.15 Å and 4 Y at 3.15 Å", "Al": "4 Ca at 3.15 Å and 4 Y at 3.15 Å"}, "shortest_distances_of_other_pairs_Å": {"Zn–Al": 3.63}, "lowest_mixture_of_other_formulas": [{"formula": "YZnAl", "space_group": "Pnma", "share_of_atoms": 0.75, "formation_energy_eV_per_atom": -0.52, "structure_is_by_analogy": true}, {"formula": "Ca", "share_of_atoms": 0.25}], "energy_above_that_mixture_meV_per_atom": 71}, "structure": {"cell": {"a": 7.268}, "sites": [["Ca", "4a", 0, 0, 0], ["Y", "4b", 0.5, 0.5, 0.5], ["Zn", "4c", 0.25, 0.25, 0.25], ["Al", "4d", 0.75, 0.75, 0.75]], "relaxed_in": "r²SCAN", "before_relaxation": {"source": "a calculated one from the Alexandria database", "space_group": "F-43m", "cell": {"a": 7.288}, "sites": [["Ca", "4a", 0, 0, 0], ["Y", "4b", 0.5, 0.5, 0.5], ["Zn", "4c", 0.25, 0.25, 0.25], ["Al", "4d", 0.75, 0.75, 0.75]]}}, "notes_on_the_results": {"notes": ["The formation energy is relative to fcc Ca, hcp Y (ferromagnetic in r²SCAN, unlike the real metal; the moments lower that metal by about 40 meV per Y atom), hcp Zn and fcc Al.", "No lower state came from starting with parallel or opposed spins."]}, "run_times": {"relaxation_and_ground_state": ["The learned potential PET-MAD, first guess at the structure, which DFT may not use (4 atoms): 9 s on 4 vCPUs (AMD EPYC).", "r²SCAN single point, 9 runs: from 5 s (4 atoms, 7×7×7 k-mesh, light settings) to 19 s (8 atoms, 256 k-points, spin-polarised, light settings) on 4 vCPUs (Intel Xeon), summing to 76 s.", "r²SCAN relaxation, 2 runs (4 atoms, 4 steps): 10 s (7×7×7 k-mesh) and 15 s (13×13×13 k-mesh) on 4 vCPUs (Intel Xeon).", "r²SCAN single point with band energies (4 atoms, 8×8×8 k-mesh, bands at 96 k-points): 10 s on 4 vCPUs (Intel Xeon).", "Together these used 8.0 vCPU-minutes."]}}